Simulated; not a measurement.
{"formula": "Cs3LaBi2S6", "space_group": "C2/m", "property": "refractive index and optical absorption", "method": {"name": "r²SCAN with spin–orbit coupling, by independent particles, with the shift that would give HSE06's gap without the coupling, and without excitons, local fields or phonons", "program": "dft", "known_error": "In our tests it missed 15 measured gaps of compounds of Tl, Pb or Bi by 0.4 eV on average, mostly too low, and eight refractive indices were 4% too high."}, "notes": ["Each transition is smeared by 0.1 eV, which limits how well an onset is placed.", "r²SCAN misplaces the f levels of La, so the transitions from or to them are unreliable.", "The remaining notes are on the crystal's structure and ground state.", "Without spin–orbit coupling, the gap in r²SCAN+rVV10 of a compound of Pb, Bi or Po can be far wider than the real one, as it is in PbTe and Bi₂Te₃.", "With spin–orbit coupling a gap in r²SCAN+rVV10 is usually too narrow, so it needn't be nearer the real one than the gap without."], "structure": {"cell": {"a": 7.289, "b": 12.623, "c": 8.4, "beta": 106.81}, "sites": [["Cs", "2a", 0, 0, 0], ["Cs", "4g", 0, 0.3333, 0], ["La", "2d", 0, 0.5, 0.5], ["Bi", "4h", 0, 0.1666, 0.5], ["S", "4i", 0.2251, 0, 0.6907], ["S", "8j", 0.2329, 0.3308, 0.691]], "relaxed_in": "r²SCAN+rVV10", "starting_structure": "a calculated one from the Alexandria database"}, "values": {"refractive_index_at_long_wavelengths": 2.58, "electronic_permittivity": 6.65, "refractive_index_at_589_nm": 2.92, "refractive_index_at_589_nm_by_polarisation": {"perpendicular to the ab plane": 2.71, "along b": 3.01, "along a": 3.01}, "birefringence_at_long_wavelengths": 0.185, "birefringence_at_589_nm": 0.302, "abbe_number": null, "onset_of_direct_absorption_at_1_per_μm_eV": 2.5, "onset_above_band_gap_eV": 0.23, "onset_of_direct_absorption_at_10_per_μm_eV": 2.67, "direct_absorption_at_589_nm_per_μm": 0, "efficiency_of_an_ideal_solar_cell_0.5_μm_thick_by_direct_absorption_percent": 12.5}, "ground_state": {"method": "r²SCAN+rVV10", "program": "dft", "energy_above_hull_meV_per_atom": 0, "magnetic_order": "none"}, "notes_on_the_results": {"notes": ["Every transition is moved up by 0.34 eV, which without the coupling would make the least direct gap 2.87 eV, as in HSE06. The coupling narrows r²SCAN's least direct gap by 0.58 eV, to 1.94 eV, which the shift makes 2.28 eV. It narrows r²SCAN's band gap by 0.58 eV, and the same change turns the 2.86 eV in HSE06 into 2.28 eV.", "The polarisations' onsets lie close together: their spread, from where one reaches 1 per μm to where all do, is 0.06 eV.", "Up to 9 eV, the mean ε₂, smoothed by 0.1 eV, has peaks of 4.7 at 2.8 eV, 10 at 3.5 eV, 9.4 at 5.2 eV and 5.6 at 7.3 eV.", "The mean index rises by 0.5564 from 656 to 486 nm, for an Abbe number of 3.4, which doesn't count, since the crystal absorbs at or near those wavelengths.", "Sunlight (AM1.5G) offers 9.3 mA/cm² above the band gap of 2.28 eV, of which a film 500 nm thick on a mirror, with no reflection at its front, absorbs 6.9. With only the radiative loss of a perfect absorber with that gap, a film's efficiency would be 12.5%.", "Without the coupling, by the same functional and shift, absorption would reach 1 per μm at 3.22 eV, which is 0.36 eV above its band gap of 2.86 eV; the index at 589 nm would be 2.71; the Abbe number would be 9.1; a film's efficiency would be 2.8%."]}, "run_times": {"this_property": ["r²SCAN single point, 2 runs (12 atoms): 8 s (24 k-points) and 17 s (100 k-points) on 4 vCPUs (AMD EPYC).", "r²SCAN single point with band energies (12 atoms, 24 k-points, bands at 76 k-points): 9 s on 16 vCPUs (AMD EPYC).", "r²SCAN single point with band energies, 2 runs (12 atoms, 24 k-points): 10 s (bands at 10 k-points) and 13 s (bands at 23 k-points) on 4 vCPUs.", "HSE06 single point with band energies (12 atoms, 30 k-points, bands at 5 k-points): 13 s on 16 vCPUs (AMD EPYC).", "r²SCAN+SOC single point with band energies (12 atoms, 24 k-points, with a search for the band edges over many further k-points): 11 s on 16 vCPUs (AMD EPYC).", "r²SCAN+SOC single point with independent-particle optics (12 atoms, 30 k-points, 810-point k-mesh for the optics, 258 bands): 7.6 min on 16 vCPUs (Intel Xeon).", "r²SCAN single point with independent-particle optics (12 atoms, 30 k-points, 810-point k-mesh for the optics, 129 bands): 38 s on 16 vCPUs (AMD EPYC).", "r²SCAN single point with independent-particle optics (12 atoms, 48 k-points, 129 bands, k·p interpolation between the k-points): 74 s on 4 vCPUs (Intel Xeon).", "Together these used 2.5 vCPU-hours."]}}